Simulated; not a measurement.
{"series": "Binding of NCS⁻, to give M(II) with 1 × thiocyanate, at a net charge of +1", "what_changes": "the element M", "about": "These values are gathered from the members' own records, and the series may have further members that aren't given here. A pair of members is compared in the methods that have both. The methods disagree on it if two put it in opposite orders, each by more than any stated margin, and it's otherwise too close to tell if one is within that margin. Signs are counted likewise. A percentage is null where the mean size is within the margin. Agreement between methods doesn't show that they're right.", "quantities": [{"quantity": "log₁₀ K of binding, with 12 outer waters", "methods_and_checks": ["Single points in def2-TZVPD and SMD water, with any CCSD(T) in a local approximation (DLPNO) and near its basis limit, on B3LYP-D4's structures and vibrations of the lowest forms that a learned potential proposed, at 25 °C. Any CCSD(T) has ωB97M-V's outer waters. All methods share their arrangements, which scatter by about 6 kJ/mol a solute, so small differences between members may be chance. Against 553 binding constants that were measured, or follow from measured constants, ωB97M-V's values with 12 outer waters were 2.5 powers of ten off on average (50% of their mean size), with a mean error of +1.8. The other methods' average misses were: PBE0-D3(BJ) 3.3, r²SCAN-D4 2.9, CCSD(T) 2.5 (on 131). Between like-charged cases that differ only in the ion or the ligand, the 2741 changes were off by 67% of their measured mean size, and 92% of the 1754 of a power of ten or more had the right sign. Within one oxidation state, the 2708 changes were off by 67% of their measured mean size, and 92% of the 1736 of a power of ten or more had the right sign. The check of ωB97M-V, whose marks were 2 powers of ten, 50% and 85%, was missed."], "members": [{"member": "Co", "note": "[Co(H₂O)₆]²⁺ + NCS⁻ ⇌ [Co(NCS)(H₂O)₅]⁺ + H₂O.", "ωB97M-V": 4.8, "PBE0-D3(BJ)": 4.9, "r²SCAN-D4": 5.0}, {"member": "Ni", "note": "[Ni(H₂O)₆]²⁺ + NCS⁻ ⇌ [Ni(NCS)(H₂O)₅]⁺ + H₂O.", "ωB97M-V": 4.0, "PBE0-D3(BJ)": 4.7, "r²SCAN-D4": 4.5}, {"member": "Cu", "note": "[Cu(H₂O)₆]²⁺ + NCS⁻ ⇌ [Cu(NCS)(H₂O)₅]⁺ + H₂O.", "ωB97M-V": 4.0, "PBE0-D3(BJ)": 4.5, "r²SCAN-D4": 3.9}, {"member": "Zn", "note": "[Zn(H₂O)₆]²⁺ + NCS⁻ ⇌ [Zn(NCS)(H₂O)₅]⁺ + H₂O.", "ωB97M-V": 3.3, "PBE0-D3(BJ)": 3.7, "r²SCAN-D4": 3.1, "CCSD(T)": 3.0}], "agreement": {"margin": 0.5, "all methods": {"on_each_member's_sign": {"agree": 4, "disagree": 0}, "on_each_pair's_order": {"agree": 3, "disagree": 0, "too_close_to_tell": 3}}, "PBE0-D3(BJ) against ωB97M-V": {"on_each_member's_sign": {"agree": 4, "disagree": 0}, "on_each_pair's_order": {"agree": 3, "disagree": 0, "too_close_to_tell": 3}, "mean_difference": 0.425, "mean_absolute_difference_as_percent_of_the_mean_size": 10.6, "mean_absolute_difference_in_changes_between_members_as_percent_of_their_mean_size": 42.2}, "r²SCAN-D4 against ωB97M-V": {"on_each_member's_sign": {"agree": 4, "disagree": 0}, "on_each_pair's_order": {"agree": 4, "disagree": 0, "too_close_to_tell": 2}, "mean_difference": 0.1, "mean_absolute_difference_as_percent_of_the_mean_size": 6.2, "mean_absolute_difference_in_changes_between_members_as_percent_of_their_mean_size": 53.3}}}, {"quantity": "log₁₀ K of binding, with no outer waters", "methods_and_checks": ["Single points in def2-TZVPD and SMD water, with any CCSD(T) in a local approximation (DLPNO) and near its basis limit, on B3LYP-D4's structures and vibrations of the lowest forms that a learned potential proposed, at 25 °C. Each species' form was chosen by ωB97M-V, allowing for outer waters, and so needn't be its lowest without them, or in another method. Against 553 binding constants that were measured, or follow from measured constants, ωB97M-V's values with no outer waters were 9.3 powers of ten off on average (185% of their mean size), with a mean error of +9.3. The other methods' average misses were: PBE0-D3(BJ) 10.0, r²SCAN-D4 10.1, LC-ωPBE-D3(BJ) 10.4, CCSD(T) 9.1 (on 188). Between like-charged cases that differ only in the ion or the ligand, the 2741 changes were off by 121% of their measured mean size, and 93% of the 1754 of a power of ten or more had the right sign. Within one oxidation state, the 2708 changes were off by 120% of their measured mean size, and 93% of the 1736 of a power of ten or more had the right sign. The check of ωB97M-V, whose marks were 2 powers of ten, 50% and 85%, was missed."], "members": [{"member": "Co", "note": "[Co(H₂O)₆]²⁺ + NCS⁻ ⇌ [Co(NCS)(H₂O)₅]⁺ + H₂O.", "ωB97M-V": 5.5, "PBE0-D3(BJ)": 6.6, "r²SCAN-D4": 7.0, "LC-ωPBE-D3(BJ)": 6.4}, {"member": "Ni", "note": "[Ni(H₂O)₆]²⁺ + NCS⁻ ⇌ [Ni(NCS)(H₂O)₅]⁺ + H₂O.", "ωB97M-V": 6.8, "PBE0-D3(BJ)": 7.9, "r²SCAN-D4": 8.0, "LC-ωPBE-D3(BJ)": 8.0}, {"member": "Cu", "note": "[Cu(H₂O)₆]²⁺ + NCS⁻ ⇌ [Cu(NCS)(H₂O)₅]⁺ + H₂O.", "ωB97M-V": 7.8, "PBE0-D3(BJ)": 9.0, "r²SCAN-D4": 9.1, "LC-ωPBE-D3(BJ)": 9.2}, {"member": "Zn", "note": "[Zn(H₂O)₆]²⁺ + NCS⁻ ⇌ [Zn(NCS)(H₂O)₅]⁺ + H₂O.", "ωB97M-V": 5.1, "PBE0-D3(BJ)": 6.0, "r²SCAN-D4": 6.0, "LC-ωPBE-D3(BJ)": 6.0, "CCSD(T)": 4.8}], "agreement": {"margin": 0.5, "all methods": {"on_each_member's_sign": {"agree": 4, "disagree": 0}, "on_each_pair's_order": {"agree": 5, "disagree": 0, "too_close_to_tell": 1}}, "PBE0-D3(BJ) against ωB97M-V": {"on_each_member's_sign": {"agree": 4, "disagree": 0}, "on_each_pair's_order": {"agree": 5, "disagree": 0, "too_close_to_tell": 1}, "mean_difference": 1.08, "mean_absolute_difference_as_percent_of_the_mean_size": 17.1, "mean_absolute_difference_in_changes_between_members_as_percent_of_their_mean_size": 9.6}, "r²SCAN-D4 against ωB97M-V": {"on_each_member's_sign": {"agree": 4, "disagree": 0}, "on_each_pair's_order": {"agree": 5, "disagree": 0, "too_close_to_tell": 1}, "mean_difference": 1.23, "mean_absolute_difference_as_percent_of_the_mean_size": 19.4, "mean_absolute_difference_in_changes_between_members_as_percent_of_their_mean_size": 20.2}, "LC-ωPBE-D3(BJ) against ωB97M-V": {"on_each_member's_sign": {"agree": 4, "disagree": 0}, "on_each_pair's_order": {"agree": 5, "disagree": 0, "too_close_to_tell": 1}, "mean_difference": 1.1, "mean_absolute_difference_as_percent_of_the_mean_size": 17.5, "mean_absolute_difference_in_changes_between_members_as_percent_of_their_mean_size": 19.1}}}, {"quantity": "the product's shortest bond from the centre to that ligand, in Å", "methods_and_checks": ["B3LYP-D4 in C-PCM water, with no outer waters. Each species' form was chosen by ωB97M-V, allowing for outer waters, and so needn't be its lowest without them, or in another method."], "members": [{"member": "Co", "note": "In [Co(NCS)(H₂O)₅]⁺.", "B3LYP-D4": 2.016}, {"member": "Ni", "note": "In [Ni(NCS)(H₂O)₅]⁺.", "B3LYP-D4": 1.991}, {"member": "Cu", "note": "In [Cu(NCS)(H₂O)₅]⁺.", "B3LYP-D4": 1.919}, {"member": "Zn", "note": "In [Zn(NCS)(H₂O)₅]⁺.", "B3LYP-D4": 2.001}]}]}